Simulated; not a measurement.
{"what": "The passage of one K atom through monolayer 1H-WSe₂ with one W vacancy.", "series": ["Metals through monolayer 1H-WSe₂ with one W vacancy (the metal changes)", "K through openings in monolayer 1H-WSe₂ (the opening changes)", "K through sheets with one metal vacancy (the sheet changes)"], "method": "Plane-wave PAW DFT in our DFT code, with a smooth cutoff about 450 eV, Gaussian smearing of 0.01 eV, a dipole correction and a search for lower electronic states at each minimum and top. Structures, and every value that names no other method, are from r²SCAN+rVV10 on Γ alone, at its own lattice constant. The values of HSE06+rVV10, rev-vdW-DF2, RPBE are single points at those structures, and not their own minima or saddles. HSE06's rVV10 has our DFT code's own fitted damping. RPBE has no dispersion. Each value under energies includes the change that r²SCAN+rVV10 gave on a Γ-centred 3×3 k-mesh. The periodic cell is neutral, with one guest, and the sheet free-standing, with no substrate, metal film or field. Energies are static, with no zero-point or thermal terms, and with collinear spin and no spin–orbit coupling.", "search": "The learned potential PET-MAD-S 1.6 proposed the structures: it dropped the atom on up to ten spots of each face (or of one, where they're alike) and put it at 16 random places in the sheet, all within 2.5 Å of the defect's middle, and relaxed 3 ways through, of which 1 had its minima relaxed in DFT. The minima and tops given here were then relaxed in r²SCAN+rVV10, with every atom free and the cell fixed, the tops by a climbing elastic band. The atom was also dropped into the widest channel in r²SCAN+rVV10 itself. The path is the lowest over all those hops, which may be joined through copies by symmetry. Hops that looked far lower than the highest weren't climbed. No path was tried on which the atom stays behind in place of one of the sheet's, so a lower route may exist. The landings and the path were chosen on the coarser k-mesh. In choosing the deepest minimum, one more within 0.15 eV of the lowest was also compared on the finer one.", "lab_check": "The barriers are unchecked, as we found no measured one for a metal's passage through a known opening. Against related measurements, mostly on supported sheets or bulk crystals, r²SCAN+rVV10 missed two of our marks. Taking a top under the free atom's energy plus 0.3 eV as passable, it gave 4 of 5 reported outcomes (3 of them inferred with DFT's help), but not the only one that was blocked, Au at bilayer silica. For K on graphene it gave a binding 46% (0.46 eV) stronger, and a height just over 7% lower, than those on graphite, against marks of 25% and 7%. It met our marks on 6 bond lengths in graphene's holes (1.2% off on average; 4 are EXAFS fits of N-doped carbon powders) and on adatoms' sites and magnetism (5 of 6 right, but not Co's site).", "known_errors": "The search can miss a lower path or minimum. A second one, with other random starts and twice the effort, moved 5 of 58 random cases' barriers by over 0.1 eV: one down by 0.4 eV (53%), and four up by 8 to 14%. Another learned potential led DFT to a barrier over 0.1 eV lower in 2 of 27 (by 4 to 5%), and to such a deeper minimum in 1 of 28 (by 7% of its binding). Cells about twice as large moved 10 barriers by 0.05 eV on average (1.5% of their mean, but 45% of the smallest), and their binding energies by up to 7%, though the cases that depend most on the k-mesh weren't among them. In 4 cases VASP, on the same structures, differed by up to 0.02 eV in the barrier (at most 8%) and up to 0.13 eV in the binding energy (29% of that one).", "definitions": "A minimum counts if the guest has pulled none of the sheet's atoms from its place and lies within 3.3 Å of the defect's axis, or else only where no other was found. A landing is the lowest such one that an atom dropped from that side relaxed into, which can lie within the sheet, or at which the proposed paths stopped at over 2.2 Å from the middle on that side, if the way from there has the same top. A barrier is the path's top over that landing, so it leaves out the energy to get away again afterwards. The binding energy is the free atom's and the empty sheet's, less that of the deepest minimum that counts, which needn't lie on the path. A height is over the sheet's middle plane, as that lies about the atom. The solid metal is bcc K.", "empty_sheet": {"cell": "W26Se54", "unstrained_lattice_constant_A": 3.299, "faces_are_alike": false, "widest_straight_channel_radius_to_the_nuclei_A": 1.87, "cell_moment_muB": {"r²SCAN+rVV10": 0.0, "HSE06+rVV10": 0.0, "rev-vdW-DF2": 0.0, "RPBE": 0.0}, "highest_filled_and_lowest_empty_level_from_the_upper_vacuum_eV": {"r²SCAN+rVV10": [-5.15, -4.73], "HSE06+rVV10": [-5.41, -4.64]}, "about": "This is the lowest form that was found from starts near the plain cut. One whose atoms have hopped to other sites could be lower.", "largest_move_as_the_opening_relaxed_A": 0.28}, "free_atom_moment_muB": {"r²SCAN+rVV10": 1.0, "HSE06+rVV10": 1.0, "rev-vdW-DF2": 1.0, "RPBE": 1.0}, "energies": {"barrier_from_above_eV": {"r²SCAN+rVV10": 2.77, "HSE06+rVV10": 2.49, "rev-vdW-DF2": 2.68, "RPBE": 2.93}, "barrier_from_below_eV": {"r²SCAN+rVV10": 2.77, "HSE06+rVV10": 2.49, "rev-vdW-DF2": 2.68, "RPBE": 2.93}, "binding_energy_eV": {"r²SCAN+rVV10": 2.95, "HSE06+rVV10": 3.0, "rev-vdW-DF2": 2.55, "RPBE": 2.18}, "top_over_the_free_atom_eV": {"r²SCAN+rVV10": -0.18, "HSE06+rVV10": -0.51, "rev-vdW-DF2": 0.13, "RPBE": 0.75}, "deepest_minimum_over_the_solid_metal_eV": {"r²SCAN+rVV10": -2.03}, "top_over_the_solid_metal_eV": {"r²SCAN+rVV10": 0.74}, "deepest_minimum_over_an_adatom_on_the_perfect_sheet_eV": {"r²SCAN+rVV10": -1.73, "HSE06+rVV10": -1.85, "rev-vdW-DF2": -1.65, "RPBE": -1.71}, "top_over_an_adatom_on_the_perfect_sheet_eV": {"r²SCAN+rVV10": 1.04, "HSE06+rVV10": 0.64, "rev-vdW-DF2": 1.02, "RPBE": 1.21}}, "agreement": {"barrier_from_above": "The 4 functionals span 0.44 eV (16% of r²SCAN+rVV10's value), and agree on the sign.", "binding_energy": "The 4 functionals span 0.82 eV (28% of r²SCAN+rVV10's value), and agree on the sign.", "top_over_the_free_atom": "The 4 functionals span 1.26 eV (700% of r²SCAN+rVV10's value), and differ in sign."}, "rates": {"about": "log₁₀ of the passages a second of an atom at the upper landing, by Arrhenius's law with an assumed, and not calculated, attempt frequency of 10¹³ per second. It leaves out getting away on the far side, and the atom's leaving by easier ways.", "at_100_C": {"r²SCAN+rVV10": -24.4, "HSE06+rVV10": -20.6, "rev-vdW-DF2": -23.2, "RPBE": -26.6, "spread_in_decades": 5.9}, "at_400_C": {"r²SCAN+rVV10": -7.7, "HSE06+rVV10": -5.6, "rev-vdW-DF2": -7.1, "RPBE": -8.9, "spread_in_decades": 3.3}}, "landing_from_above": {"height_A": 4.07, "nearest_neighbours_A": {"Se": [3.14, 3.15, 3.19]}, "guest_hirshfeld_moment_muB": 0.0, "guest_bader_charge_e": 0.88, "largest_move_of_a_sheet_atom_A": 0.35, "cell_moment_muB": {"r²SCAN+rVV10": 1.0, "HSE06+rVV10": 1.0, "rev-vdW-DF2": 1.0, "RPBE": 1.0}, "highest_filled_and_lowest_empty_level_from_the_upper_vacuum_eV": {"r²SCAN+rVV10": [-4.14, -3.79], "HSE06+rVV10": [-4.39, -3.69]}}, "landing_from_below": {"height_A": -4.07, "nearest_neighbours_A": {"Se": [3.14, 3.14, 3.19]}, "guest_hirshfeld_moment_muB": 0.0, "guest_bader_charge_e": 0.88, "largest_move_of_a_sheet_atom_A": 0.48, "cell_moment_muB": {"r²SCAN+rVV10": 1.0, "HSE06+rVV10": 1.0, "rev-vdW-DF2": 1.0, "RPBE": 1.0}, "highest_filled_and_lowest_empty_level_from_the_upper_vacuum_eV": {"r²SCAN+rVV10": [-5.02, -4.67], "HSE06+rVV10": [-5.25, -4.56]}}, "top_of_the_path": {"height_A": 1.8, "nearest_neighbours_A": {"Se": [2.7, 2.7, 2.7]}, "guest_hirshfeld_moment_muB": 0.0, "guest_bader_charge_e": 0.75, "largest_move_of_a_sheet_atom_A": 1.06, "cell_moment_muB": {"r²SCAN+rVV10": 1.0, "HSE06+rVV10": 1.0, "rev-vdW-DF2": 1.0, "RPBE": 1.0}, "highest_filled_and_lowest_empty_level_from_the_upper_vacuum_eV": {"r²SCAN+rVV10": [-4.85, -4.5], "HSE06+rVV10": [-5.07, -4.42]}, "energy_of_bending_the_sheet_alone_eV": 2.45}, "path": {"about": "From above to below, in r²SCAN+rVV10, without the finer mesh. Energies count from the landing from above, and the images' include the smearing's entropy.", "steps": [{"minimum_eV": 0.0, "height_A": 4.07, "nearest_neighbours_A": {"Se": [3.14, 3.15, 3.19]}}, {"hop": "climbed", "top_eV": 2.79, "images_height_A": [4.07, 3.63, 2.86, 1.8, 1.12, 0.66, 0.32, 0.0], "images_eV": [0.0, 0.4, 1.67, 2.79, 2.44, 2.06, 1.9, 1.87], "images_cell_moment_muB": [1.0, 1.0, 1.0, 1.0, 1.0, 1.0, 1.0, 1.0]}, {"minimum_eV": 1.87, "height_A": 0.0, "nearest_neighbours_A": {"Se": [2.83, 2.83, 2.83, 2.83, 2.84, 2.84], "W": [3.45, 3.46, 3.47, 3.47, 3.48, 3.48]}}, {"hop": "climbed", "top_eV": 2.79, "images_height_A": [0.0, -0.4, -0.87, -1.8, -2.52, -3.19, -3.76, -4.07], "images_eV": [1.87, 1.92, 2.22, 2.79, 2.25, 1.07, 0.24, 0.0], "images_cell_moment_muB": [1.0, 1.0, 1.0, 1.0, 1.0, 1.0, 1.0, 1.0]}, {"minimum_eV": 0.0, "height_A": -4.07, "nearest_neighbours_A": {"Se": [3.14, 3.14, 3.19]}}], "crosses_this_far_from_the_axis_A": 0.0}, "structures": {"about": "Cartesian positions in Å, from r²SCAN+rVV10, of the guest and of 24 of the sheet's atoms about its way.", "cell": [[14.846, 8.572, 0.0], [-14.846, 8.572, 0.0], [0.0, 0.0, 17.0]], "empty": ["W 3.34 -0.06 0.00", "Se -3.28 1.87 1.69", "Se -3.23 1.89 -1.60", "Se 1.62 -0.92 1.52", "Se 1.77 -1.02 -1.77", "W -1.61 2.90 0.11", "Se 0.00 2.09 1.87", "Se 0.00 1.78 -1.42", "Se -1.66 4.84 1.73", "Se -1.64 4.77 -1.61", "W 1.61 2.90 0.11", "Se 3.28 1.87 1.69", "Se 3.23 1.90 -1.60", "Se 1.64 4.77 -1.61", "W -1.73 -2.85 -0.11", "Se 0.00 -3.72 1.54", "Se 0.00 -3.79 -1.74", "W 1.73 -2.85 -0.12", "Se -3.31 -3.81 1.62", "Se -4.99 -0.98 1.66", "Se -4.99 -0.96 -1.69", "W -3.34 -0.06 0.00", "Se -1.63 -0.92 1.52", "Se -1.76 -1.02 -1.76"], "landing_from_above": ["K 0.12 -0.08 4.09", "W 3.37 -0.07 -0.11", "Se -3.32 1.91 1.74", "Se -3.25 1.88 -1.57", "Se 1.61 -0.93 1.41", "Se 1.84 -1.06 -1.85", "W -1.66 2.90 0.11", "Se 0.00 2.08 1.81", "Se 0.01 1.81 -1.44", "Se -1.66 4.85 1.71", "Se -1.65 4.76 -1.62", "W 1.60 2.93 0.03", "Se 3.26 1.84 1.60", "Se 3.24 1.90 -1.67", "Se 1.64 4.80 -1.65", "W -1.75 -2.85 0.02", "Se 0.03 -3.74 1.59", "Se -0.03 -3.75 -1.68", "W 1.75 -2.87 -0.11", "Se -3.35 -3.85 1.69", "Se -5.03 -0.98 1.71", "Se -4.95 -0.95 -1.62", "W -3.35 -0.01 0.11", "Se -1.80 -1.03 1.79", "Se -1.59 -0.93 -1.47"], "landing_from_below": ["K -0.12 -0.06 -4.09", "W 3.34 -0.02 -0.11", "Se -3.24 1.90 1.68", "Se -3.25 1.84 -1.59", "Se 1.57 -0.92 1.45", "Se 1.80 -1.03 -1.80", "W -1.59 2.94 -0.02", "Se -0.01 1.84 1.47", "Se 0.01 2.07 -1.79", "Se -1.64 4.81 1.66", "Se -1.66 4.82 -1.69", "W 1.66 2.91 -0.11", "Se 3.26 1.88 1.57", "Se 3.31 1.91 -1.74", "Se 1.66 4.85 -1.71", "W -1.75 -2.88 0.11", "Se 0.03 -3.76 1.67", "Se -0.04 -3.74 -1.60", "W 1.74 -2.85 -0.03", "Se -3.37 -3.88 1.74", "Se -5.05 -0.98 1.74", "Se -4.97 -0.98 -1.61", "W -3.36 -0.08 0.11", "Se -1.84 -1.06 1.85", "Se -1.61 -0.93 -1.41"], "top_of_the_path": ["K -0.08 0.05 2.12", "W 3.47 -0.10 0.06", "Se -3.34 1.92 1.82", "Se -3.17 1.83 -1.44", "Se 2.25 -1.30 1.89", "Se 1.73 -1.00 -1.46", "W -1.67 3.04 0.25", "Se 0.02 2.75 2.14", "Se 0.01 1.80 -1.07", "Se -1.71 5.05 1.72", "Se -1.63 4.74 -1.62", "W 1.65 3.07 0.17", "Se 3.30 1.87 1.70", "Se 3.17 1.86 -1.55", "Se 1.63 4.79 -1.66", "W -1.84 -2.96 0.16", "Se 0.03 -3.79 1.70", "Se -0.03 -3.68 -1.55", "W 1.82 -2.95 0.06", "Se -3.50 -4.01 1.70", "Se -5.23 -1.04 1.72", "Se -4.92 -0.96 -1.62", "W -3.47 -0.08 0.24", "Se -2.36 -1.39 2.12", "Se -1.56 -0.92 -1.09"]}, "run_times": ["relaxation with r²SCAN+rVV10 in our DFT code (3 atoms): 8 s on 8 vCPUs (AMD EPYC).", "starting structures, relaxed by the learned potential PET-MAD-S 1.6 (80 atoms): 45 s on 4 vCPUs (AMD EPYC).", "r²SCAN+rVV10 relaxations in our DFT code, with searches for lower electronic states, 29 runs (80 to 81 atoms): 159 to 1,409 s each on 16 vCPUs (AMD EPYC).", "a search for resting places and paths, by the learned potential PET-MAD-S 1.6 (81 atoms): 507 s on 8 vCPUs (AMD EPYC).", "r²SCAN+rVV10 climbing elastic band in our DFT code, with a search for lower electronic states at its top, 2 runs (81 atoms): 1,129 to 1,158 s each on 16 vCPUs (AMD EPYC).", "single points in our DFT code, with searches for lower electronic states, by r²SCAN+rVV10, rev-vdW-DF2, RPBE, 6 runs (1 to 81 atoms): 61 to 1,082 s each on 16 vCPUs (AMD EPYC, AMD EPYC 9755).", "HSE06+rVV10 single point in our DFT code, started from r²SCAN+rVV10's, with searches for lower electronic states, 5 runs (1 to 81 atoms): 13 to 62 s each on one H200.", "single points in our DFT code, with searches for lower electronic states, by r²SCAN+rVV10 (80 atoms): 200 s on 16 vCPUs (AMD EPYC).", "r²SCAN+rVV10 relaxation of the solid metal in our DFT code (1 atoms): 17 s on 8 vCPUs (AMD EPYC)."]}